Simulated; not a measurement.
{"formula": "CsNdS2", "space_group": "P6_3/mmc", "property": "phonon spectrum", "method": {"name": "harmonic phonons by finite displacements in r²SCAN+rVV10", "program": "Our DFT code for the forces and phonopy 4.13 for the interpolation, with our own scripts for the force constants and sums", "known_error": "In our tests of r²SCAN on insulators without moments, the highest optical frequency at Γ, without any longitudinal shift, was typically 1.3% from the measured one (91 crystals) and the entropy at 298 K 1.2% (62), with nine in ten within about 6 and 4%, but one soft polar mode was 30% too low."}, "notes": ["The force constants are from frozen waves at 8 distinct wavevectors, on a superlattice that is at least 16 Å across.", "The LO–TO splitting is from Born charges and ε∞ found by perturbation theory in our DFT code with r²SCAN.", "The optical frequencies at Γ are without the shift of the longitudinal modes.", "The sums over the modes are given whether or not the crystal survives to each temperature, and leave out anharmonicity and thermal expansion.", "The sums also lack the part of the 4f electrons that are held in the core.", "An instability between the calculated wavevectors could be missed, as could a weak one to a uniform strain.", "The Debye temperature is that of a Debye spectrum with the same mean frequency, and can lie far from the usual one, which rests on the sound waves.", "The dispersion's lines are in the reciprocal axes of the conventional cell, and run from Γ up to the wave that doubles the primitive cell. A point with * is interpolated, which is least sure for the lowest branches, and can make a real mode imaginary. At ζ = 0 the longitudinal modes have their shift for that direction.", "Our tests of these vibrations against measurement had no crystal with a partly filled 4f shell in the core.", "The remaining notes are on the crystal's structure and ground state.", "Nd is calculated as trivalent, with its 4f electrons held in the core, so their moment and levels are left out. Its PAW file is pslibrary's, regenerated with an added f projector that was set by agreement with VASP.", "The gap in r²SCAN+rVV10 is usually too narrow, but the 4f levels that are left out, above all Pr's and Tb's, can really lie inside a wide gap, and make the real one narrower still."], "values": {"has_imaginary_modes": false, "highest_frequency_cm-1": 283, "optical_frequencies_at_gamma_cm-1": [39, 39, 49, 49, 62, 62, 75, 88, 106, 165, 165, 167, 167, 206, 206, 207, 207, 225, 263, 267, 280], "highest_longitudinal_frequency_at_gamma_cm-1": 283, "frequencies_at_zone_boundary_cm-1": {"A": [23, 23, 23, 23, 42, 42, 58, 58, 58, 58, 110, 110, 166, 166, 166, 166, 206, 206, 206, 206, 265, 265, 281, 281], "M": [52, 54, 62, 68, 71, 73, 80, 82, 83, 88, 142, 143, 184, 184, 200, 201, 201, 208, 208, 211, 221, 222, 262, 265], "L": [53, 53, 66, 66, 71, 71, 82, 82, 85, 85, 143, 143, 184, 184, 200, 200, 205, 205, 209, 209, 222, 222, 264, 264]}, "dispersion_cm-1": {"(ζ, 0, 0)": {"ζ = 0": [0, 0, 0, 39, 39, 49, 49, 62, 62, 75, 88, 106, 165, 165, 167, 206, 206, 207, 207, 225, 263, 267, 280, 280], "ζ = 1/8*": [26, 26, 44, 48, 49, 50, 56, 65, 72, 79, 88, 104, 170, 171, 199, 202, 203, 204, 205, 224, 256, 265, 267, 279], "ζ = 1/4": [42, 48, 49, 52, 64, 65, 67, 71, 90, 96, 103, 109, 177, 177, 195, 198, 202, 203, 216, 224, 240, 242, 267, 275], "ζ = 3/8*": [50, 54, 57, 63, 69, 70, 77, 79, 86, 92, 132, 133, 181, 181, 194, 199, 202, 202, 213, 222, 223, 227, 266, 269], "ζ = 1/2": [52, 54, 62, 68, 71, 73, 80, 82, 83, 88, 142, 143, 184, 184, 200, 201, 201, 208, 208, 211, 221, 222, 262, 265]}, "(ζ, ζ, 0)": {"ζ = 0": [0, 0, 0, 39, 39, 49, 49, 62, 62, 75, 88, 106, 165, 165, 167, 206, 206, 207, 207, 225, 263, 267, 280, 280], "ζ = 1/6*": [45, 53, 54, 54, 66, 67, 75, 79, 91, 94, 110, 114, 184, 185, 192, 195, 203, 203, 218, 222, 236, 239, 264, 269], "ζ = 1/4": [54, 60, 64, 67, 68, 69, 82, 86, 103, 104, 134, 134, 192, 192, 196, 196, 203, 208, 217, 218, 220, 226, 258, 259], "ζ = 1/3*": [62, 62, 67, 68, 70, 70, 80, 80, 126, 126, 128, 128, 193, 194, 199, 199, 201, 201, 219, 219, 222, 222, 256, 256], "ζ = 1/2": [52, 54, 62, 68, 71, 73, 80, 82, 83, 88, 142, 143, 184, 184, 200, 201, 201, 208, 208, 211, 221, 222, 262, 265]}, "(0, 0, ζ)": {"ζ = 0": [0, 0, 0, 39, 39, 49, 49, 62, 62, 75, 88, 121, 165, 165, 167, 167, 206, 206, 207, 207, 263, 267, 280, 283], "ζ = 1/8*": [6, 6, 11, 37, 37, 51, 51, 62, 62, 70, 92, 120, 165, 165, 167, 167, 206, 206, 207, 207, 263, 267, 280, 283], "ζ = 1/4*": [12, 12, 22, 33, 33, 53, 53, 61, 61, 62, 99, 118, 166, 166, 167, 167, 206, 206, 207, 207, 264, 267, 280, 282], "ζ = 3/8*": [18, 18, 28, 28, 32, 53, 56, 56, 60, 60, 105, 115, 166, 166, 166, 166, 206, 206, 207, 207, 264, 266, 281, 282], "ζ = 1/2": [23, 23, 23, 23, 42, 42, 58, 58, 58, 58, 110, 110, 166, 166, 166, 166, 206, 206, 206, 206, 265, 265, 281, 281]}}, "density_of_states": {"bin_width_cm-1": 20, "percent_of_modes": [0, 2, 12, 16, 11, 4, 4, 1, 2, 13, 16, 8, 3, 7, 0]}, "mean_frequency_cm-1": 147, "mean_frequency_by_element_cm-1": {"Cs": 66, "Nd": 110, "S": 206}, "debye_temperature_of_the_mean_frequency_K": 282, "widest_gap_cm-1": 22, "branch_groups": [{"branches": 12, "range_cm-1": [0, 143], "kinetic_energy_percent": {"Cs": 50, "Nd": 42}}, {"branches": 12, "range_cm-1": [165, 283], "kinetic_energy_percent": {"S": 92}}], "zero_point_energy_meV_per_atom": 27.3, "vibrational_free_energy_meV_per_atom": {"50 K": 26, "100 K": 21, "200 K": -2, "298 K": -37, "600 K": -185, "1000 K": -442}, "vibrational_entropy_J_per_K_mol_atoms": {"50 K": 5.8, "100 K": 15.0, "200 K": 28.9, "298 K": 38.1, "600 K": 55.1, "1000 K": 67.7}, "isochoric_heat_capacity_J_per_K_mol_atoms": {"50 K": 9.4, "100 K": 17.1, "200 K": 22.3, "298 K": 23.7, "600 K": 24.6, "1000 K": 24.8}, "isochoric_specific_heat_at_298_K_J_per_g_K": 0.278, "mean_on_site_force_constant_N_per_m": {"Cs": 37, "Nd": 125, "S": 84}, "rms_displacement_along_one_axis_at_298_K_Å": {"Cs": 0.126, "Nd": 0.09, "S": 0.098}, "rms_displacement_along_one_axis_at_0_K_Å": {"Cs": 0.046, "Nd": 0.036, "S": 0.053}, "rms_displacement_by_axis_at_298_K_Å": {"Cs": {"c": 0.113, "perpendicular to c": 0.131}, "Nd": {"c": 0.098, "perpendicular to c": 0.085}, "S": {"c": 0.098, "perpendicular to c": 0.097}}}, "structure": {"cell": {"a": 4.204, "c": 16.089}, "sites": [["Cs", "2c", "1/3", "2/3", 0.25], ["Nd", "2a", 0, 0, 0], ["S", "4f", "1/3", "2/3", 0.5946]], "relaxed_in": "r²SCAN+rVV10", "starting_structure": "a calculated one from the Materials Project"}, "ground_state": {"method": "r²SCAN+rVV10", "program": "our DFT code", "energy_above_hull_meV_per_atom": 0, "magnetic_order_without_4f_moments": "none"}, "notes_on_the_results": {"notes": ["The zone's boundary is listed only where a wave doubles the cell. The softest mode there has 47% of its kinetic energy on Nd, 34% on Cs and 19% on S, and moves the atoms mostly perpendicular to c."]}, "run_times": {"this_property": ["Our DFT code, r²SCAN+rVV10 single point, 7 runs (8 atoms, 96 k-points): 15 to 39 s each on 4 vCPUs (AMD EPYC), summing to 3.5 min.", "Our DFT code, r²SCAN+rVV10 single point, 29 runs: from 16 s (16 atoms, 48 k-points) to 45 s (32 atoms, 24 k-points) on 16 vCPUs (AMD EPYC), summing to 14 min.", "Our DFT code, r²SCAN DFPT permittivity and Born charges with their ground state (8 atoms, 98 k-points, 128-point k-mesh for the field's response in a reduced basis, 288-point k-mesh for the sum of the electric susceptibility): 87 s on 4 vCPUs (AMD EPYC 9R45).", "phonopy, phonon spectrum and thermal properties from given force constants (8 atoms): 2 s on 4 vCPUs (AMD EPYC).", "phonopy, phonon density of states from given force constants (8 atoms): 2 s on 4 vCPUs (AMD EPYC).", "phonopy, phonon dispersion from given force constants (8 atoms): 2 s on 4 vCPUs (AMD EPYC).", "Together these used 4.2 vCPU-hours."]}}